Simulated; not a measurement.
{"what": "One Ar atom of 15 eV hits bare Mo(110), along the normal, as an ion from a plasma would", "aimed_at": "point 1 of an evenly scattered sequence", "series": "Other records change one of the energy, the projectile, the angle, the aim and the surface.", "method": "Born–Oppenheimer dynamics on r²SCAN forces from plane-wave PAW DFT in VASP, at a cutoff of 400 eV, with the PAW files Mo_sv_GW and Ar_GW, the Γ point, Gaussian smearing of 0.2 eV and no dipole correction. Our script moved the atoms by velocity Verlet, with a varying time step. The slab was relaxed in r²SCAN, to forces of 0.03 eV/Å, and starts at rest, with no thermal or zero-point motion. The Ar arrives as a neutral atom with 15 eV far from the surface, and stands for an ion that has been neutralised on its way in. The atoms at the slab's back are on weak springs, with friction and a mass of at least 16 daltons, so that they take up the shock as a deep solid would. Atoms over 5.4 Å to the side of the first contact have a weaker friction, which takes up what would have spread sideways, unless the projectile has touched them or they're off their sites. Spin-polarised states are tried as atoms come loose, but only for H and for those with two or more unpaired electrons when free, and not always for fast ones, which can be taken out from 1 Å beyond a bond's length. If a trial's state is lower, and the atom or group that gains the moment is loose, that gets the difference back as motion, having been pulled back by too high a state. Otherwise the difference is lost. Whatever comes clear of the slab is taken out of the cell, and its energy is corrected for the rest of its way by calculating it and the slab apart. The run ends 60 fs after the last atom had 1 eV or was on its way out, or at a limit of time or steps. It goes on for up to 510 fs after the hardest collision while a halogen, or a projectile heavier than He, is driven in and most of the energy is potential, since it may then rebound. If a bond has changed, an atom other than H is over 2 Å from its place, or the slab has gained or lost an atom, it's then relaxed with its back held, which is a sudden quench.", "surface": "The slab was cut from the bulk crystal, with 5 atomic layers. The lowest 2 are held at the bulk's places. For this impact it was repeated sideways, to 2.17 times the area. The cell is Mo₁₃₀, over 182 Å², and 8.8 Å thick. Here only 26 atoms count as its back, and the rest are free.", "known_errors": "This is one trajectory, and no yield or mean. The first collision changes smoothly with the aim and the energy, but what leaves and what damage stays can change wholly with a shift of a few tenths of an Å, as a real surface's vibrations would bring. The surface is undamaged, where one under a plasma is soon disordered. The electrons stay in their ground state, so an ion's neutralisation energy and any heating of the electrons are left out. The usual cells' sizes and frictions were tested with the learned potential NEP89 and a ZBL repulsion, on 780 impacts of Ar at 25 to 75 eV on 13 surfaces, against cells of about 800 to 1,500 atoms, which for the amorphous ones were wider but no deeper. The projectile's fate was the same in 97%, and the energy that it kept differed by a mean 0.4% of the impact's. Where either cell lost an atom off its top, both lost as many in about 70%. The counts of broken bonds differed by 28% of their mean. In r²SCAN this method passed our check against measured scattering and trapping of noble gases on Pt and W, which doesn't test damage or sputtering. For Xe of 4 to 14 eV on Pt(111), the 89 of 96 trajectories that left at the measured angles lost a mean 47% of their energy, against 53% measured at 800 K (Rettner, Barker and Bethune, Phys. Rev. Lett. 67, 2183 (1991), read off a later replot). Their mean error was 11% of the loss, and 34% of its larger changes, of which 94% had the right sign. That met the mark that we had set beforehand. Of He atoms of 8, 15 and 25 eV on W(100), in a narrower cell of 64 atoms with the c(2×2) reconstruction, 0 of 32, 4 of 32, 9 of 32 weren't reflected, which a thin slab and a short run overstate, against 1%, 6%, 20% measured (van Gorkum and Kornelsen, Radiat. Eff. 52, 25 (1980)). That met the mark that we had set beforehand.", "depths": "Depths count down from the host's top, which is the highest atom of its own elements in the slab at rest, outside any loose molecule, and are negative above that. Bonds are judged by distance.", "first_atoms_near_the_line_of_flight_in_r²SCAN": [{"atom": "Mo", "depth_Å": 0.0, "off_the_line_by_Å": 0.87, "bonded_to": "10 Mo", "its_shortest_bond_Å": 2.64, "Bader_charge_e": -0.06}, {"atom": "Mo", "depth_Å": 2.12, "off_the_line_by_Å": 0.84, "bonded_to": "14 Mo", "its_shortest_bond_Å": 2.64, "Bader_charge_e": 0.06}, {"atom": "Mo", "depth_Å": 4.37, "off_the_line_by_Å": 0.87, "bonded_to": "14 Mo", "its_shortest_bond_Å": 2.72, "Bader_charge_e": 0.02}, {"atom": "Mo", "depth_Å": 6.62, "off_the_line_by_Å": 0.84, "bonded_to": "14 Mo", "its_shortest_bond_Å": 2.64, "Bader_charge_e": 0.05}], "outcome_in_r²SCAN": "The Ar is reflected, and keeps 6.43 eV (42.9% of its energy). Nothing else leaves within 316 fs. No bond is left broken or new.", "the_trajectory_in_r²SCAN": {"fs": 316, "steps": 93, "the_projectile's_greatest_depth_Å": -1.24, "its_closest_approaches_Å": {"Mo": 1.72}, "what_came_clear": [{"what": "Ar", "through": "the top", "clear_after_fs": 130, "kinetic_energy_far_away_eV": 6.43, "degrees_from_the_normal": 38, "turned_by_degrees": 142, "cost_of_the_rest_of_its_way_when_taken_out_eV": 0.02}], "greatest_kinetic_energy_of_one_of_the_slab's_atoms_eV": {"Mo": {"in_the_trajectory": 5.72, "from_a_head-on_collision_of_two_free_atoms": 12.45}}, "where_the_energy_is_at_the_end_eV": {"the_motion_of_all_that_left": 6.43, "the_motion_of_all_that_stayed": 2.13, "potential_energy": 4.0, "taken_up_by_friction": 2.6, "lost_by_the_total's_error": -0.16}, "some_steps": {"columns": ["fs", "the projectile's depth, Å", "its kinetic energy, eV", "its nearest atom, Å", "the slab's kinetic energy, eV", "the potential energy, eV"], "rows": [[1.3, -4.14, 15.03, "Mo 4.23", 0.0, -0.03], [8.9, -3.49, 15.01, "Mo 3.60", 0.0, -0.01], [16.6, -2.84, 14.81, "Mo 2.97", 0.0, 0.17], [24.3, -2.19, 13.84, "Mo 2.36", 0.01, 1.12], [32.9, -1.56, 7.69, "Mo 1.81", 0.37, 6.92], [37.0, -1.35, 3.5, "Mo 1.72", 1.87, 9.69], [49.4, -1.27, 4.16, "Mo 2.16", 6.01, 4.84], [63.6, -1.57, 4.91, "Mo 2.31", 4.13, 6.01], [76.3, -2.04, 5.9, "Mo 2.60", 4.1, 5.06], [88.3, -2.54, 6.26, "Mo 3.05", 3.74, 5.07], [111.8, -3.57, 6.45, "Mo 4.00", 2.56, 6.02], [123.4, -4.09, 6.46, "Mo 4.37", 2.3, 6.24], [166.5, null, null, null, 3.37, 4.69], [292.5, null, null, null, 2.66, 3.69]]}}, "the_hardest_collision": {"about": "The step with the greatest force on the projectile, before anything had left. Its potential energy counts from the slab at rest and the projectile far away, and is a single point in each method on r²SCAN's structures. ", "fs": 37.0, "depth_Å": -1.35, "nearest_atom": "Mo", "distance_Å": 1.72, "r²SCAN_force_eV_per_Å": 31.4, "the_projectile's_kinetic_energy_eV": 3.5, "potential_energy_eV": {"r²SCAN": 9.68, "r²SCAN+rVV10": 9.47, "PBEsol": 8.89, "RPBE": 10.3}, "the_methods'_spread": "1.41 eV, which is 9% of the impact's energy"}, "starting_structure": {"about": "36 atoms at and beneath the first contact, relaxed in r²SCAN. All places are in Cartesian Å, with x and y from the aim, and z from the host's top. The line of flight crosses x = y = 0 at z = 2.00.", "cell": [[8.532, -10.725, 0.0], [13.745, 4.022, 0.0], [0.0, 0.0, 22.8]], "atoms": ["Mo -0.59 -0.64 0.00", "Mo -0.11 2.04 0.00", "Mo 2.26 0.70 0.00", "Mo 1.78 -1.98 0.00", "Mo -2.95 0.70 0.00", "Mo -1.06 -3.32 0.00", "Mo -3.43 -1.98 0.00", "Mo -2.48 3.38 0.00", "Mo 2.73 3.38 0.00", "Mo 4.63 -0.64 0.00", "Mo 0.36 4.72 0.00", "Mo 1.31 -4.66 0.00", "Mo 4.15 -3.32 0.00", "Mo 5.10 2.04 0.00", "Mo -5.33 2.04 0.00", "Mo -5.80 -0.64 0.00", "Mo 0.84 0.03 -2.12", "Mo -1.53 1.37 -2.12", "Mo -2.01 -1.31 -2.12", "Mo 0.36 -2.65 -2.12", "Mo 1.31 2.71 -2.12", "Mo 3.21 -1.31 -2.12", "Mo 3.68 1.37 -2.12", "Mo -1.06 4.05 -2.12", "Mo -4.38 0.03 -2.12", "Mo -2.48 -3.99 -2.12", "Mo -3.90 2.71 -2.12", "Mo 2.73 -3.99 -2.12", "Mo -0.11 -5.33 -2.12", "Mo -0.59 -0.64 -4.37", "Mo -0.11 2.04 -4.37", "Mo 2.26 0.70 -4.37", "Mo 1.78 -1.98 -4.37", "Mo -2.96 0.70 -4.37", "Mo -1.06 -3.32 -4.37", "Mo -3.43 -1.98 -4.37"]}, "run_times": ["r²SCAN relaxation in VASP, 2 runs (130 atoms): 4,029 to 4,378 s each on 32 vCPUs (AMD EPYC).", "single points of a free atom or molecule in VASP, in several spin states (r²SCAN) (1 atoms): 32 s on 16 vCPUs (AMD EPYC).", "a leg of a r²SCAN trajectory in VASP, 2 runs (131 atoms): 10,116 to 12,271 s each on 32 vCPUs (AMD EPYC).", "single points in VASP (r²SCAN, r²SCAN+rVV10, PBEsol, RPBE), 2 runs (130 to 131 atoms): 1,952 to 2,795 s each on 32 vCPUs (AMD EPYC, Intel Xeon).", "single points of a free atom or molecule in VASP, in several spin states (r²SCAN, r²SCAN+rVV10, PBEsol, RPBE) (1 atoms): 54 s on 16 vCPUs (AMD EPYC).", "r²SCAN single point in VASP, with Bader's charges by critic2 (130 atoms): 1,314 s on 32 vCPUs (AMD EPYC)."]}